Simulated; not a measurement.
{"formula": "ZnGeAs2", "space_group": "I-42d", "property": "relaxed structure and ground state", "method": {"name": "r²SCAN-L", "program": "VASP 6.6.1", "in_general": "The crystal is relaxed with density functional theory in VASP, a plane-wave PAW code, using r²SCAN-L, a meta-GGA functional that takes the density's Laplacian in place of the orbitals' kinetic energy, with spin. DFT starts from a learned potential's guess (PET-MAD or PET-OMat) where that lies near the starting structure, and from the starting structure too where the guess goes far. A few collinear magnetic orders are tried wherever a moment survives, and the relaxation keeps the starting symmetry unless such an order lowers it. All this is at 0 K, for perfectly ordered crystals, without zero-point energy, spin–orbit coupling, a Hubbard U or long-range dispersion forces. VASP gives the energies, forces and stresses, and our own optimiser moves the atoms and the cell, with the stress corrected for the finite cutoff. With moments it converges badly in VASP at these settings. In our tests on 16 small magnets a tenth of its runs failed, and only four crystals had a result after four or more hours on 16 CPUs. Four elements that it doesn't take here converged in it to energies that seem too low by over 0.1 eV per atom, and a compound could do the same.", "caveats": ["In our tests this functional took one or more elements, which it isn't run on, to energies that seem too low by over 0.1 eV per atom. A compound could do the same."]}, "values": {"volume_Å3_per_atom": 22.88, "density_g_per_cm3": 5.22, "formation_energy_eV_per_atom": -0.196, "band_gap_eV": 0.32, "least_direct_gap_eV": 0.32, "magnetic_order": "none"}, "structure": {"cell": {"a": 5.703, "c": 11.258}, "sites": [["Zn", "4a", 0, 0, 0], ["Ge", "4b", 0, 0, 0.5], ["As", "8d", 0.2506, 0.25, 0.125]], "relaxed_in": "r²SCAN-L", "starting_structure": "a measured one from the Crystallography Open Database", "before_relaxation": {"space_group": "I-42d", "cell": {"a": 5.67, "c": 11.15}, "sites": [["Zn", "4a", 0, 0, 0], ["Ge", "4b", 0, 0, 0.5], ["As", "8d", 0.264, 0.25, 0.125]]}}, "measured": ["Measured at an unlisted temperature: a = 5.670 Å and c = 11.150 Å (Pfister, Acta Crystallographica 11, 221, 1958; COD 2310650). The relaxed volume is 2.1% larger. In the measured cell, the relaxed fractional coordinates put every atom within 0.08 Å of its measured place."], "notes_on_the_results": {"notes": ["Relaxed ZnGeAs₂: space group I-42d, 8 atoms in the primitive cell, 22.88 Å³ per atom, 5.22 g/cm³", "Neighbours: Zn has 4 As at 2.46 Å [ZnAs₄ tetrahedron]. Ge has 4 As at 2.46 Å [GeAs₄ tetrahedron]. As has 2 Ge at 2.46 Å and 2 Zn at 2.46 Å.", "Formation energy: −0.196 eV per atom, from hcp Zn (space group P6_3/mmc), Ge (space group Fd-3m) and grey As (space group R-3m).", "Magnetism: no moments survive from a start with parallel spins.", "Band gap (r²SCAN-L): 0.32 eV, direct, at Γ."]}, "run_times": {"this_calculation": ["VASP, r²SCAN-L single point, 3 runs (8 atoms): from 2.1 min (32 k-points, spin-polarised, light settings) to 27 min (128 k-points) on 4 vCPUs (AMD EPYC), summing to 44 min.", "The learned potential PET-OMat, finite-difference Hessian to precondition DFT's relaxation, 2 runs (8 atoms): 7 to 9 s each on 4 vCPUs (AMD EPYC).", "VASP, r²SCAN-L relaxation, 2 runs (8 atoms): 20 min (75 k-points, 5 steps) and 75 min (147 k-points, 7 steps) on 16 vCPUs (AMD EPYC).", "VASP, r²SCAN-L single point with band energies (8 atoms, 147 k-points, bands at 86 k-points): 8.8 min on 16 vCPUs (AMD EPYC).", "Together these used 30 vCPU-hours."]}}